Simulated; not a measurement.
{"formula": "Cs3LiCr2Br9", "space_group": "P-3m1", "property": "magnetic ground state among collinear orders", "method": {"name": "r²SCAN+U+rVV10 (U = 1 eV on Cr)", "program": "dft", "known_error": "On oxides and halides with a U in our tests, it told rightly whether a magnet has a net moment or is an antiferromagnet in 158 of 184, missed measured ordered moments by 0.3 μB on average, and gave an order to 10 of 11 that really have none. Its competing phases and elements may have used any of our builds. Put on one zero, their energies agreed within 0.13 meV per atom in nine of ten, but about one magnetic run in fifty ended in another state."}, "notes": ["The moments are spins alone, and a site's is that within a sphere whose radius is about 0.4 of its atom's shortest bond.", "A label such as Br1 counts that element's sites, in the structure's order.", "In our tests on five chlorides and bromides, the gap in r²SCAN with a U was up to 1.5 eV too narrow."], "caution": "Some of these results are doubtful; see the notes after them.", "structure": {"cell": {"a": 7.477, "c": 9.18}, "sites": [["Cs", "1a", 0, 0, 0], ["Cs", "2d", "1/3", "2/3", 0.3387], ["Li", "1b", 0, 0, 0.5], ["Cr", "2d", "1/3", "2/3", 0.8305], ["Br", "3e", 0.5, 0, 0], ["Br", "6i", 0.1708, 0.8292, 0.6755]], "relaxed_in": "r²SCAN+U+rVV10 (U = 1 eV on Cr)", "starting_structure": "a calculated one from the Alexandria database"}, "values": {"magnetic_order": "ferromagnetic", "kind_of_order_is_decided_in_this_method": false, "net_moment_μB_per_formula_unit": 7.0, "magnetisation_T": 0.18, "site_moments_μB": {"Cr": 3.28, "Br1": [-0.03, -0.06], "Br2": -0.03}, "list_of_orders": [{"order": "spins opposed in all of the Cr–Cr pairs at 5.29 Å, none at 5.34 Å and 2/3 at 7.44 Å", "energy_meV_per_magnetic_atom": -0.3}, {"order": "parallel spins", "energy_meV_per_magnetic_atom": 0}, {"order": "spins opposed in none of the Cr–Cr pairs at 5.29 Å, none at 5.34 Å and all at 7.44 Å", "energy_meV_per_magnetic_atom": 1.9}, {"order": "spins opposed in all of the Cr–Cr pairs at 5.29 Å, none at 5.34 Å and 1/3 at 7.44 Å", "energy_meV_per_magnetic_atom": 3.6}, {"order": "spins opposed in all of the Cr–Cr pairs at 5.29 Å, all at 5.34 Å and none at 7.44 Å", "energy_meV_per_magnetic_atom": 139}]}, "ground_state": {"method": "r²SCAN+U+rVV10", "program": "dft", "energy_above_hull_meV_per_atom": 42}, "notes_on_the_results": {"notes": ["By their coarse meshes of k-points, the list's energies can be several meV off.", "The magnetic order is undecided, since an order that lay near or below parallel spins in rougher runs has no final run on this structure. The values are for the lowest that has one. The pairs that Br bridges at over 140° are Cr–Br–Cr at 5.32 Å (180°).", "This is the lowest state found from 13 collinear starts. The list's distances and energies, per Cr, are from rougher runs with fewer k-points, on the structure to which parallel spins first relaxed. With the two compared states relaxed and with the full k-points, the best other state (spins opposed in none of the pairs at 5.29 Å, 1/4 at 5.34 Å and 1/3 at 7.44 Å) lies 2.1 meV per Cr higher. The list leaves out further states, from +12.2 up.", "Parallel spins gain 8.3 meV per Cr by a distortion that changes the crystal's symmetry, to which an opposed order led.", "A distortion to a lower symmetry strains the crystal by up to 0.3% and shifts atoms by up to 0.08 Å, which is averaged out in the structure that is given. Before that averaging, Cr has 6 Br at 2.50 to 2.68 Å.", "Another order, which lay 0.3 meV per Cr below parallel spins in the rougher runs, has no final run on this state's structure. So their lead may be smaller.", "The electrons with a U may settle in several states, and this is the lowest that a search found in this cell."]}}